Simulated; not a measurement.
{"formula": "ZnTa2O6", "space_group": "Pbcn", "property": "point defect", "of": {"defect": "F on O's site", "site": ["O", "8d", 0.2187, 0.4646, 0.5719]}, "method": {"name": "r²SCAN supercell at one k-point, searched from several starting structures in PBEsol, corrected for its size, and set against HSE06's band edges", "program": "VASP 6.6.1, with our DFT code for the band edges and the permittivity, and pydefect 0.10.1 for the correction", "known_error": "Twenty donors' levels were 0.15 eV from measured ones on average, but the seven deeper than 0.1 eV were 0.4 off and the worst 1.4; formation energies were 0.5 eV off for Schottky and Frenkel pairs, nearly all in halides, and a like calculation of neutral oxygen vacancies was 0.8 eV off."}, "notes": ["Charges from +1 to −1 were calculated, in a supercell of 144 atoms whose images lie 10.1 Å apart. There, at one mean-value k-point, away from Γ, VASP relaxed twelve defect structures with PBEsol, and then, with r²SCAN, the best at each charge that the defect held. A relaxation stops, often at its first step in the second functional, once it is predicted to gain under 4 meV more in the first or 8 meV in the second, and that gain is counted. One that runs out of steps may have up to 50 meV left. The size correction (after Kumagai and Oba) uses a static permittivity of 27 to 52 by axis. Of three sites it is on the one that is lowest at a charge of +1, by 0.16 and 0.25 eV in PBEsol. Its other charges were started only there, and on another site its levels may differ.", "The remaining notes are on the crystal's structure and ground state.", "In a wide-gap oxide of Ti, V, Nb, Ta, Mo or W, the gap in r²SCAN is typically 0 to 15% below the measured edge of absorption, by our tests."], "caution": "Some of these results are doubtful; see the notes after them.", "structure": {"cell": {"a": 4.707, "b": 17.119, "c": 5.059}, "sites": [["Zn", "4c", 0, 0.1022, 0.25], ["Ta", "4c", 0, 0.444, 0.25], ["Ta", "4c", 0, 0.7802, 0.25], ["O", "8d", 0.2187, 0.4646, 0.5719], ["O", "8d", 0.2299, 0.1286, 0.5987], ["O", "8d", 0.239, 0.2106, 0.0738]], "relaxed_in": "r²SCAN", "starting_structure": "a measured one from the Crystallography Open Database"}, "values": {"host_band_gap_eV": 4.65, "stable_charges": [1, 0], "transition_levels": [{"charges": "+1/0", "above_valence_band_eV": 4.63, "below_conduction_band_eV": 0.02, "kind": "shallow donor"}], "formation_energy_with_fermi_level_at_valence_band_top_eV": {"+1": -3.35, "0": 1.28}, "formation_energy_with_fermi_level_in_mid_gap_eV": -1.03, "growth_for_these_energies": {"favours_the_defect": "most", "chemical_potentials_from_elements_at_0_K_eV": {"F": -3.89, "O": -3.33}, "in_equilibrium_with": ["elemental Zn", "solid TaO₂F from our own calculations"]}}, "ground_state": {"method": "r²SCAN", "program": "our DFT code", "energy_above_hull_meV_per_atom": 0, "magnetic_order": "none"}, "notes_on_the_results": {"notes": ["Aligned by the mean electrostatic potential, HSE06's valence-band top lies 0.80 eV below r²SCAN's, and its conduction-band bottom 0.35 eV above r²SCAN's, whose gap is 3.50 eV with the supercell's settings. These values leave out spin–orbit coupling, which narrows the ground state's gap by 0.09 eV. Unless it is said below, a deep level stays put while those edges move, so its depth changes by that edge's shift.", "The level (+1/0) is shallow: no deeper state of its electron was found by a search that began in PBEsol, and a hydrogen-like model with a calculated band mass of 2 free-electron masses binds it by roughly 0.018 eV.", "At a charge of +1, it has 1 Zn at 2.11 Å, 2 Ta at 2.14 to 2.29 Å and 1 O at 2.50 Å, where O had 2 Ta at 1.96 to 2.08 Å, 1 Zn at 1.97 Å and 1 O at 2.50 Å.", "At a charge of −1 the extra electrons spread widely from each of the search's usual starting structures that settled in PBEsol, whose conduction band lies too low. A DX centre isn't ruled out.", "F₂ and O₂ are taken as no richer than at 1000 K and 1 bar, and all else is at 0 K. With the Fermi level less than 3.35 eV above the valence-band top its energy is below zero, so it would form until it had pushed the Fermi level back.", "By this method, one electron traps itself in the perfect crystal by perhaps 0.28 eV, which is more than a shallow level here binds it. So it may trap itself beside the defect too, and that level be deeper. Only the nearest neighbours are listed, so longer bonds may be left out. In such a compound of Ta, HSE06's gap may be too wide as well as too narrow, and the levels' depths err with it. The edges' error also passes into the formation energies of charged states, and of those with a shallow or localised carrier."]}, "run_times": {"this_property": ["Our DFT code, r²SCAN single point (36 atoms, 24 k-points): 17 s on 4 vCPUs (AMD EPYC).", "Our DFT code, HSE06 single point with band energies (36 atoms, 18 k-points, bands at 5 k-points): 3.6 min on 16 vCPUs (AMD EPYC).", "Our DFT code, r²SCAN single point with band energies (36 atoms, 50 k-points, bands at 4 k-points): 11 s on 16 vCPUs (AMD EPYC).", "Our DFT code, r²SCAN DFPT Γ-point phonons, permittivity and Born charges with their ground state (36 atoms, 24 k-points, further k-points of its own for the field's response): 2.3 min on 16 vCPUs (AMD EPYC).", "pydefect, finite-size charge corrections, 17 runs: 2 to 10 s each on 4 vCPUs, summing to 61 s.", "Its runs, timed or not, include those on the perfect crystal, and any on an element, but not those behind its hull of competing phases."]}}